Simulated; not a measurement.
{"molecule": "Mo(C2H4)(CO)2", "what": "How dicarbonyl(ethylene)molybdenum ionises, takes up an electron and breaks into ions, in the gas", "formula": "C4H4MoO2", "ligands": {"C2H4": "ethylene", "CO": "carbonyl"}, "about": "Each species is calculated as one molecule in vacuum, in its lowest form found. Molecules are chosen to fill series, and some have never been made.", "series": ["The ions of M(C2H4)(CO)2, in the gas", "The ions of Mo(CO)2L (L neutral), in the gas", "The ions of Mo(C2H4)(CO)ₙ, in the gas", "Ions by the loss of C2H4 from M(C2H4)(CO)2, in the gas", "Ions by the loss of L from Mo(CO)2L (L neutral), in the gas", "Ions by the loss of C2H4 from Mo(C2H4)(CO)ₙ, in the gas", "Ions by the loss of CO from M(C2H4)(CO)2, in the gas", "Ions by the loss of CO from Mo(CO)2L (L neutral), in the gas", "Ions by the loss of CO from Mo(C2H4)(CO)ₙ, in the gas"], "method": {"program": "PySCF 2.15.1, with density fitting. Our own code converges most of its orbitals, by direct minimisation, moves the atoms, and does some of its sums in a faster order.", "structures": "Relaxed in ωB97X-D3(BJ) and def2-TZVP (def2-SVP on C and H past 12 atoms), with core potentials beyond Kr, and with diffuse s and p functions for an anion. Differences of its forces gave the harmonic vibrations. Hirshfeld's charges and spins rest on spherical, spin-restricted Hartree–Fock atoms in their ground configurations, with fractional fillings.", "search": "A neutral's shapes, conformers and spins were searched with the learned potential OrbMol-v2, and then with DFT. Each ion was relaxed in its likely spins, first in def2-SVP, from the neutral's structure, from forms that the potential proposed and, with up to 8 atoms, from stretched and bent ones. It's the lowest form that any start reached, even if its bonds changed. Other isomers weren't searched for, and may lie lower.", "energies": "Differences of single points on those structures, with all electrons and scalar relativity (X2C), in x2c-TZVPPall with diffuse s, p and d functions (on H, x2c-TZVPall with a diffuse s). Each electronic state is the lowest found in ωB97X-D3(BJ), and the other methods start from it. Open shells are unrestricted, and so is a singlet where that was found to lower it. The main method is ωB97M-V, whose VV10 term is added after convergence, and B2GP-PLYP is a double hybrid. Each species has the spin that is lowest in ωB97M-V, unless all three other functionals put another lower. PBE0, and r²SCAN more so, tend to spread a hole or an extra electron too widely, which makes such ions too stable. An anion counts only if it holds its electron, in ωB97M-V and at its own structure, since the energy of one that doesn't depends on the basis.", "CCSD(T)": "On BHandHLYP's determinant of the same state, in x2c-QZVPPall with diffuse s to f functions (on H, x2c-TZVPPall with diffuse s and p). The empty orbitals are cut to the natural ones with fillings over about 10⁻⁴, and MP2 adds the rest. The valence is correlated, with the outer core of groups 1 to 12 and the filled d shell of groups 13 and 14. It isn't extrapolated to a complete basis.", "shared_terms": "Every method's value includes the same spin–orbit shift, from two-component X2C with Boettger's screening, in a split-valence basis, with 30% exact and 70% non-collinear Slater exchange, whose spin part is scaled where a transition metal's spin would otherwise change. In tests that scaling itself lowered a state by up to 0.14 eV (2% of an ionisation energy), and which states had it isn't recorded. The shift can also miss much of a degenerate level's lowering, which matters most in small radicals of heavy metals. Adiabatic values and thresholds are for 0 K, with the same unscaled zero-point energies. Vertical ones have none. An affinity is positive where the anion lies below the neutral.", "neutrals_whose_search_was_refined_in_PBE0-D3(BJ)_in_dft": ["Mo(CO)2", "C2H4", "CO"]}, "checks_against_measurements": ["On 24 measured vertical ionisation energies of transition metals' compounds (d⁰ and d¹⁰ halides and oxides, metallocenes and two carbonyls), ωB97M-V is off by a mean of 0.22 eV (2.3%), which passes the limit of 5% that was set beforehand, as do its trends. It had no case like this one, so this counts as unchecked.", "On 23 measured adiabatic ionisation energies of transition metals' compounds (small oxides, carbonyls, Cp compounds and three monofluorides), ωB97M-V is off by a mean of 0.22 eV (2.9%), which passes the limit of 5% that was set beforehand, as do its trends. It had no case like this one, so this counts as unchecked.", "On 36 measured adiabatic electron affinities of transition metals' compounds (mostly oxides and carbonyls, with only two halides), ωB97M-V is off by a mean of 0.20 eV (9.8%), which passes the limit of 12% that was set beforehand, as do its trends. It had no case like this one, so this counts as unchecked.", "On 14 measured vertical detachment energies (two thirds of them of metal halides' closed-shell anions), ωB97M-V is off by a mean of 0.13 eV (2.7%), but that is too few to judge. It gave no value for 1 more. Its mean signed error is -2.0%, and its largest is 0.22 eV. Its differences between related molecules are 17% off, and 5 of the 5 that are clearly not zero have the right sign. The other methods' mean errors are PBE0-D3(BJ) 11.1% on 14, r²SCAN-D4 15.0% on 14, B2GP-PLYP-D3(BJ) 5.4% on 14, CCSD(T) 1.2% on 14.", "On 16 measured thresholds of dissociative ionisation (of halomethanes, three hydrides and three carbonyls), ωB97M-V is off by a mean of 0.25 eV (2.1%), which passes the limit of 3% that was set beforehand, as do its trends. It had no case like this one, so this counts as unchecked.", "Vertical affinities and the other thresholds have no check of their own."], "check_of_the_search": "120 of these molecules, of up to 25 atoms, were drawn at random and calculated again from other starts, with twice the search. Of 63 main-group ones, 59 kept their ionisation energies and adiabatic affinity within 0.05 eV (about 0.5% of an ionisation energy), and in 1 a value changed by over 0.2 eV or only one search found the ion. Of 57 with a transition metal, 54 kept their ionisation energies and adiabatic affinity within 0.05 eV (about 0.5% of an ionisation energy), and in none a value changed by over 0.2 eV or only one search found the ion.", "check_in_a_second_code": "Psi4 1.11 repeated ωB97M-V's single points for 56 small molecules drawn at random, from its own first guess and with no search for the electronic state. Of 99 adiabatic ionisation energies and affinities, 88 agree within 0.02 eV (about 0.2% of an ionisation energy, or 1% of an affinity), and 9 differ by over 0.1 eV. In 8 of those Psi4's total energies are the higher, as they would be if it stopped in a higher state. The median difference is 0.3 meV. ", "doubts": ["Some of these results are doubtful; see the notes after them."], "ionisation": {"vertical_ionisation_energy": {"eV": {"ωB97M-V": 7.34, "PBE0-D3(BJ)": 7.44, "r²SCAN-D4": 7.46, "B2GP-PLYP-D3(BJ)": 7.61, "CCSD(T)": 7.51}, "agreement": "They agree on its sign, and span 0.27 eV (4% of ωB97M-V's).", "of_which_eV": {"spin–orbit": 0.0}}, "adiabatic_ionisation_energy": {"eV": {"ωB97M-V": 6.99, "PBE0-D3(BJ)": 7.22, "r²SCAN-D4": 7.3, "B2GP-PLYP-D3(BJ)": 7.41, "CCSD(T)": 7.29}, "agreement": "They agree on its sign, and span 0.42 eV (6% of ωB97M-V's).", "of_which_eV": {"zero-point": 0.0, "spin–orbit": 0.0}}, "the_ion's_relaxation_from_the_neutral's_structure_in_ωB97M-V_eV": -0.35, "the_orbital_that_is_emptied_in_ωB97M-V": {"percent_on": {"Mo 4d": 73, "O 2p": 12, "C 2p": 10}, "rms_radius_Å": 1.6, "without_that_electron_it_is_a": "doublet"}}, "attachment": {"vertical_electron_affinity": {"eV": {"ωB97M-V": 0.84, "PBE0-D3(BJ)": 0.96, "r²SCAN-D4": 1.02, "B2GP-PLYP-D3(BJ)": 0.98, "CCSD(T)": 1.02}, "agreement": "They agree on its sign, and span 0.18 eV (21% of ωB97M-V's).", "of_which_eV": {"spin–orbit": 0.0}}, "adiabatic_electron_affinity": {"eV": {"ωB97M-V": 0.97, "PBE0-D3(BJ)": 1.06, "r²SCAN-D4": 1.16, "B2GP-PLYP-D3(BJ)": 1.08, "CCSD(T)": 1.11}, "agreement": "They agree on its sign, and span 0.19 eV (20% of ωB97M-V's).", "of_which_eV": {"zero-point": 0.08, "spin–orbit": 0.0}}, "anion's_vertical_detachment_energy": {"eV": {"ωB97M-V": 1.62, "PBE0-D3(BJ)": 1.75, "r²SCAN-D4": 1.79, "B2GP-PLYP-D3(BJ)": 1.76, "CCSD(T)": 1.73}, "agreement": "They agree on its sign, and span 0.17 eV (10% of ωB97M-V's).", "of_which_eV": {"spin–orbit": 0.0}}, "the_ion's_relaxation_from_the_neutral's_structure_in_ωB97M-V_eV": -0.05, "the_extra_electron's_orbital_in_the_relaxed_anion_in_ωB97M-V": {"percent_on": {"Mo 4d": 54, "C 2p": 26, "O 2p": 9, "beyond the free atoms' filled and partly filled shells": 5}, "rms_radius_Å": 1.9, "without_that_electron_it_is_a": "singlet"}}, "breaking": {"a_threshold_is": "The least energy that an electron has to bring, for two parts at rest in their lowest forms. An ion can appear later than that, since no barrier or rate of breaking is calculated, and attachment happens only at the molecule's resonances, which aren't calculated either. A negative threshold means that the step gives out energy. To break a bond into neutrals or an ion pair, an electron usually has to excite the molecule first, which can take several eV more than the energy given. Only the breaks that are listed were calculated, and another, such as one within a ligand or the loss of H2 or HX, may need less.", "breaks": [{"parts": [{"species": "Mo(CO)2", "name": "dicarbonylmolybdenum", "spins": {"Mo(CO)2": "triplet", "Mo(CO)2⁺": "sextet", "Mo(CO)2⁻": "doublet"}, "in_ωB97M-V_eV": {"adiabatic ionisation energy": 6.62, "adiabatic electron affinity": 1.09}}, {"species": "C2H4", "name": "ethylene", "spins": {"C2H4": "singlet", "C2H4⁺": "doublet"}, "in_ωB97M-V_eV": {"adiabatic ionisation energy": 10.23}, "notes": ["No form of C2H4⁻ was found that holds its electron and lies less than 1 eV above C2H4, in ωB97X-D3(BJ) and without zero-point energy."]}], "thresholds": [{"bond dissociation energy at 0 K": "Mo(C2H4)(CO)2 → Mo(CO)2 + C2H4", "eV": {"ωB97M-V": 1.86, "PBE0-D3(BJ)": 1.99, "r²SCAN-D4": 1.99, "B2GP-PLYP-D3(BJ)": 2.1, "CCSD(T)": 1.98}, "agreement": "They agree on its sign, and span 0.24 eV (13% of ωB97M-V's).", "of_which_eV": {"zero-point": -0.08, "spin–orbit": 0.0}}, {"dissociative ionisation": "e⁻ + Mo(C2H4)(CO)2 → Mo(CO)2⁺ + C2H4 + 2 e⁻", "eV": {"ωB97M-V": 8.49, "PBE0-D3(BJ)": 9.06, "r²SCAN-D4": 9.31, "B2GP-PLYP-D3(BJ)": 9.22, "CCSD(T)": 8.79}, "agreement": "They agree on its sign, and span 0.82 eV (10% of ωB97M-V's).", "of_which_eV": {"zero-point": -0.12, "spin–orbit": 0.0}, "dissociation_energy_of_Mo(C2H4)(CO)2⁺_into_these_in_ωB97M-V_eV": 1.49}, {"dissociative ionisation": "e⁻ + Mo(C2H4)(CO)2 → Mo(CO)2 + C2H4⁺ + 2 e⁻", "eV": {"ωB97M-V": 12.1, "PBE0-D3(BJ)": 12.2, "r²SCAN-D4": 12.16, "B2GP-PLYP-D3(BJ)": 12.37, "CCSD(T)": 12.45}, "agreement": "They agree on its sign, and span 0.35 eV (3% of ωB97M-V's).", "of_which_eV": {"zero-point": -0.15, "spin–orbit": 0.0}, "dissociation_energy_of_Mo(C2H4)(CO)2⁺_into_these_in_ωB97M-V_eV": 5.1}, {"dissociative attachment": "e⁻ + Mo(C2H4)(CO)2 → Mo(CO)2⁻ + C2H4", "eV": {"ωB97M-V": 0.77, "PBE0-D3(BJ)": 0.72, "r²SCAN-D4": 0.6, "B2GP-PLYP-D3(BJ)": 0.75, "CCSD(T)": 0.52}, "agreement": "They agree on its sign, and span 0.25 eV (32% of ωB97M-V's).", "of_which_eV": {"zero-point": -0.09, "spin–orbit": -0.01}, "dissociation_energy_of_Mo(C2H4)(CO)2⁻_into_these_in_ωB97M-V_eV": 1.74}, {"ion pair": "e⁻ + Mo(C2H4)(CO)2 → Mo(CO)2⁻ + C2H4⁺ + e⁻", "eV": {"ωB97M-V": 11.01, "PBE0-D3(BJ)": 10.93, "r²SCAN-D4": 10.77, "B2GP-PLYP-D3(BJ)": 11.03, "CCSD(T)": 10.98}, "agreement": "They agree on its sign, and span 0.26 eV (2% of ωB97M-V's).", "of_which_eV": {"zero-point": -0.16, "spin–orbit": -0.01}}]}, {"parts": [{"species": "Mo(C2H4)(CO)", "name": "carbonyl(ethylene)molybdenum", "spins": {"Mo(C2H4)(CO)": "quintet", "Mo(C2H4)(CO)⁺": "sextet", "Mo(C2H4)(CO)⁻": "doublet"}, "in_ωB97M-V_eV": {"adiabatic ionisation energy": 6.26, "adiabatic electron affinity": 0.71}}, {"species": "CO", "name": "carbon monoxide", "spins": {"CO": "singlet", "CO⁺": "doublet"}, "in_ωB97M-V_eV": {"adiabatic ionisation energy": 14.21}, "notes": ["No form of CO⁻ was found that holds its electron and lies less than 1 eV above CO, in ωB97X-D3(BJ) and without zero-point energy."]}], "thresholds": [{"bond dissociation energy at 0 K": "Mo(C2H4)(CO)2 → Mo(C2H4)(CO) + CO", "eV": {"ωB97M-V": 1.94, "PBE0-D3(BJ)": 2.2, "r²SCAN-D4": 2.29, "B2GP-PLYP-D3(BJ)": 2.58, "CCSD(T)": 2.18}, "agreement": "They agree on its sign, and span 0.64 eV (33% of ωB97M-V's).", "of_which_eV": {"zero-point": -0.17, "spin–orbit": 0.0}}, {"dissociative ionisation": "e⁻ + Mo(C2H4)(CO)2 → Mo(C2H4)(CO)⁺ + CO + 2 e⁻", "eV": {"ωB97M-V": 8.2, "PBE0-D3(BJ)": 8.82, "r²SCAN-D4": 9.1, "B2GP-PLYP-D3(BJ)": 8.98, "CCSD(T)": 8.54}, "agreement": "They agree on its sign, and span 0.90 eV (11% of ωB97M-V's).", "of_which_eV": {"zero-point": -0.14, "spin–orbit": 0.0}, "dissociation_energy_of_Mo(C2H4)(CO)2⁺_into_these_in_ωB97M-V_eV": 1.21}, {"dissociative ionisation": "e⁻ + Mo(C2H4)(CO)2 → Mo(C2H4)(CO) + CO⁺ + 2 e⁻", "eV": {"ωB97M-V": 16.16, "PBE0-D3(BJ)": 16.18, "r²SCAN-D4": 16.13, "B2GP-PLYP-D3(BJ)": 16.6, "CCSD(T)": 16.18}, "agreement": "They agree on its sign, and span 0.47 eV (3% of ωB97M-V's).", "of_which_eV": {"zero-point": -0.16, "spin–orbit": 0.0}, "dissociation_energy_of_Mo(C2H4)(CO)2⁺_into_these_in_ωB97M-V_eV": 9.16}, {"dissociative attachment": "e⁻ + Mo(C2H4)(CO)2 → Mo(C2H4)(CO)⁻ + CO", "eV": {"ωB97M-V": 1.23, "PBE0-D3(BJ)": 1.44, "r²SCAN-D4": 1.43, "B2GP-PLYP-D3(BJ)": 1.46, "CCSD(T)": 1.12}, "agreement": "They agree on its sign, and span 0.34 eV (28% of ωB97M-V's).", "of_which_eV": {"zero-point": -0.15, "spin–orbit": 0.0}, "dissociation_energy_of_Mo(C2H4)(CO)2⁻_into_these_in_ωB97M-V_eV": 2.2}, {"ion pair": "e⁻ + Mo(C2H4)(CO)2 → Mo(C2H4)(CO)⁻ + CO⁺ + e⁻", "eV": {"ωB97M-V": 15.45, "PBE0-D3(BJ)": 15.41, "r²SCAN-D4": 15.27, "B2GP-PLYP-D3(BJ)": 15.48, "CCSD(T)": 15.12}, "agreement": "They agree on its sign, and span 0.36 eV (2% of ωB97M-V's).", "of_which_eV": {"zero-point": -0.14, "spin–orbit": 0.0}}]}], "notes": ["In ωB97M-V the lowest dissociative ionisation here is e⁻ + Mo(C2H4)(CO)2 → Mo(C2H4)(CO)⁺ + CO + 2 e⁻, at 8.20 eV. It's the lowest in the other methods too.", "In ωB97M-V the lowest dissociative attachment here is e⁻ + Mo(C2H4)(CO)2 → Mo(CO)2⁻ + C2H4, at 0.77 eV. It's the lowest in the other methods too."]}, "structures": [{"species": "Mo(C2H4)(CO)2", "spin": "singlet", "spins_relaxed": ["singlet", "triplet", "quintet"], "starts_relaxed": {"by the learned potential": 58, "by DFT": 7}, "in_ωB97X-D3(BJ)": {"parts": [{"part": "Mo", "count": 1, "Hirshfeld_charge_e": 0.51}, {"part": "C2H4", "count": 1, "distances_Å": {"Mo–C": [2.166, 2.168]}, "Hirshfeld_charge_e": -0.14}, {"part": "CO", "count": 2, "distances_Å": {"Mo–C": 1.9}, "Hirshfeld_charge_e": -0.18}], "angles_degrees": {"C–Mo–C": [82], "C–Mo–C2H4": [96]}, "zero_point_energy_eV": 1.916, "atoms_Å": "Mo 0.000 0.000 0.000; C 2.150 -0.242 -0.128; C 1.799 0.075 1.204; H 2.294 -1.295 -0.394; H 2.728 0.443 -0.737; H 1.686 -0.742 1.923; H 2.097 1.014 1.655; C -0.354 1.687 0.799; O -0.503 2.736 1.263; C 0.268 1.077 -1.545; O 0.477 1.771 -2.446"}}, {"species": "Mo(C2H4)(CO)2⁺", "spin": "doublet", "⟨S²⟩_in_ωB97M-V": 0.76, "spins_relaxed": ["doublet", "quartet"], "electronic_energies_of_other_low_spins_over_this_one_eV": {"quartet": {"ωB97M-V": 0.02, "PBE0-D3(BJ)": 0.13, "r²SCAN-D4": 0.24, "B2GP-PLYP-D3(BJ)": 0.2}}, "starts_relaxed": {"by the learned potential": 48, "by DFT": 5}, "in_ωB97X-D3(BJ)": {"parts": [{"part": "Mo", "count": 1, "Hirshfeld_charge_e": 0.76, "Hirshfeld_spin": 0.85}, {"part": "C2H4", "count": 1, "distances_Å": {"Mo–C": [2.183, 2.184]}, "Hirshfeld_charge_e": 0.12, "Hirshfeld_spin": 0.03}, {"part": "CO", "count": 2, "distances_Å": {"Mo–C": 1.983}, "Hirshfeld_charge_e": 0.06, "Hirshfeld_spin": 0.06}], "angles_degrees": {"C–Mo–C": [93], "C–Mo–C2H4": [94]}, "zero_point_energy_eV": 1.918, "atoms_Å": "Mo 0.000 0.000 0.000; C 2.166 -0.259 -0.098; C 1.813 0.069 1.217; H 2.255 -1.306 -0.398; H 2.734 0.435 -0.706; H 1.625 -0.721 1.949; H 2.102 1.021 1.644; C -0.343 1.651 1.043; O -0.508 2.592 1.649; C 0.389 0.993 -1.672; O 0.645 1.559 -2.617"}}, {"species": "Mo(C2H4)(CO)2⁻", "spin": "doublet", "⟨S²⟩_in_ωB97M-V": 0.76, "spins_relaxed": ["doublet", "quartet"], "electronic_energies_of_other_low_spins_over_this_one_eV": {"quartet": {"ωB97M-V": 0.25, "PBE0-D3(BJ)": 0.27, "r²SCAN-D4": 0.29, "B2GP-PLYP-D3(BJ)": 0.54}}, "starts_relaxed": {"by the learned potential": 44, "by DFT": 5}, "in_ωB97X-D3(BJ)": {"parts": [{"part": "Mo", "count": 1, "Hirshfeld_charge_e": 0.26, "Hirshfeld_spin": 0.67}, {"part": "C2H4", "count": 1, "distances_Å": {"Mo–C": [2.123, 2.184]}, "Hirshfeld_charge_e": -0.49, "Hirshfeld_spin": 0.07}, {"part": "CO", "count": 1, "distances_Å": {"Mo–C": 1.865}, "Hirshfeld_charge_e": -0.42, "Hirshfeld_spin": -0.01}, {"part": "CO", "count": 1, "distances_Å": {"Mo–C": 1.949}, "Hirshfeld_charge_e": -0.34, "Hirshfeld_spin": 0.28}], "angles_degrees": {"C–Mo–C": [81], "C–Mo–C2H4": [105, 111]}, "zero_point_energy_eV": 1.837, "atoms_Å": "Mo 0.000 0.000 0.000; C 2.122 -0.068 -0.020; C 1.670 -0.516 1.309; H 2.526 -0.839 -0.686; H 2.670 0.867 -0.117; H 1.806 -1.583 1.524; H 1.896 0.103 2.177; C -0.340 1.806 0.318; O -0.471 2.967 0.511; C -0.011 0.626 -1.846; O 0.119 1.093 -2.911"}}], "notes_on_the_results": {"doubts": ["CCSD(T) is unsure, since its triples move it by 1.07 eV for e⁻ + Mo(C2H4)(CO)2 → Mo(CO)2⁺ + C2H4 + 2 e⁻ (and over 0.6 eV for 3 more thresholds).", "The quartet of Mo(C2H4)(CO)2⁺ lies too close to its doublet to be sure of its spin.", "The singlet of Mo(CO)2 lies too close to its triplet to be sure of its spin.", "The methods disagree on the spin of Mo(C2H4)(CO): the singlet is lower in B2GP-PLYP-D3(BJ), by up to 0.19 eV. The relaxed Mo(C2H4)(CO) is taken as the quintet in every method.", "The methods disagree on the spin of Mo(C2H4)(CO)⁺: the quartet is lower in PBE0-D3(BJ) and r²SCAN-D4, by up to 0.10 eV. The relaxed Mo(C2H4)(CO)⁺ is taken as the sextet in every method.", "The methods disagree on the spin of Mo(C2H4)(CO)⁻: the sextet is lower in ωB97M-V, by up to 0.02 eV. The relaxed Mo(C2H4)(CO)⁻ is taken as the doublet in every method.", "The methods disagree on the spin of Mo(C2H4)(CO)⁻: the quartet is lower in PBE0-D3(BJ), by up to 0.03 eV. The relaxed Mo(C2H4)(CO)⁻ is taken as the doublet in every method."]}, "run_times": ["search over shapes, conformers and spins, with the learned potential OrbMol-v2, 2 runs (9 to 11 atoms): 39 to 46 s each on 4 vCPUs (AMD EPYC).", "ωB97X-D3(BJ) relaxations of a neutral species, with its vibrations, and its single points in four functionals and with spin–orbit coupling, and its ions at that structure, its Hartree–Fock orbitals and its dipole in small fields, in PySCF (11 atoms): 1,827 s on 8 vCPUs (Intel Xeon).", "CCSD(T) in a quadruple-zeta basis, in PySCF, 18 runs (5 to 11 atoms): 233 to 5,484 s each on 16 vCPUs (AMD EPYC).", "search over the ions' shapes, conformers and spins, with the learned potential OrbMol-v2, 4 runs (5 to 11 atoms): 25 to 80 s each on 4 vCPUs (AMD EPYC).", "ωB97X-D3(BJ) relaxations of a cation, with its vibrations, and its single points in four functionals and with spin–orbit coupling, in PySCF (11 atoms): 1,398 s on 8 vCPUs (AMD EPYC).", "ωB97X-D3(BJ) relaxations of an anion, with its vibrations, and its single points in four functionals and with spin–orbit coupling, in PySCF (11 atoms): 2,219 s on 8 vCPUs (Intel Xeon).", "ωB97X-D3(BJ) relaxations of a neutral species, with its vibrations, and its single points in four functionals and with spin–orbit coupling, and its ions at that structure, its Hartree–Fock orbitals and its dipole in small fields, in PySCF, 4 runs (2 to 9 atoms): 21 to 1,888 s each on 4 vCPUs (AMD EPYC, Intel Xeon).", "ωB97X-D3(BJ) relaxations of a cation, with its vibrations, and its single points in four functionals and with spin–orbit coupling, in PySCF, 4 runs (2 to 9 atoms): 26 to 1,319 s each on 4 vCPUs (AMD EPYC, Intel Xeon).", "ωB97X-D3(BJ) relaxations of an anion, with its vibrations, and its single points in four functionals and with spin–orbit coupling, in PySCF, 2 runs (5 to 9 atoms): 1,333 to 1,991 s each on 4 vCPUs (AMD EPYC).", "CCSD(T) in a quadruple-zeta basis, in PySCF, 4 runs (2 to 6 atoms): 7 to 25 s each on 4 vCPUs (AMD EPYC).", "ωB97X-D3(BJ) relaxations of an anion, in PySCF, 2 runs (2 to 6 atoms): 14 to 246 s each on 4 vCPUs (AMD EPYC, Intel Xeon)."]}